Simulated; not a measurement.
{"formula": "Ca2Zn4GaAl3", "space_group": "P-4m2", "property": "Bader charges", "method": {"name": "r²SCAN, with Bader's analysis of the density", "program": "our DFT code", "known_error": "In our tests on over 100 crystals, our DFT code's and VASP's mean charges of an element differed by 0.01 e in the median, and by about 0.3 e at most, in perchlorates, where our DFT code's match a calculation with all the electrons."}, "notes": ["Sites are numbered by element in the order of the structure's list, and are given only where an element's atoms differ by 0.05 e or more.", "A Bader charge is not an oxidation state: in a salt it's usually smaller, and in an alloy it also counts how the atoms share the space.", "Our own script averages the atoms' charges, and gives any maximum of the density on a bond between two like atoms of a non-metal or metalloid to those atoms.", "Electrons between the atoms, as in an electride, count as an atom's unless the density has a maximum there."], "values": {"mean_charges_e": {"Ca": 1.37, "Zn": -1.08, "Ga": -0.43, "Al": 0.67}, "charges_of_unlike_sites_e": {"Zn1": -0.92, "Zn2": -0.92, "Zn3": -1.24, "Al1": 0.79, "Al2": 0.61}, "mean_basin_volumes_Å3": {"Ca": 14.4, "Zn": 23.4, "Ga": 21.3, "Al": 15.8}}, "structure": {"cell": {"a": 4.151, "c": 11.093}, "sites": [["Ca", "2g", 0, 0.5, 0.2508], ["Zn", "1a", 0, 0, 0], ["Zn", "1b", 0.5, 0.5, 0], ["Zn", "2g", 0, 0.5, 0.6396], ["Ga", "1c", 0.5, 0.5, 0.5], ["Al", "1d", 0, 0, 0.5], ["Al", "2g", 0, 0.5, 0.8648]], "relaxed_in": "r²SCAN", "starting_structure": "a calculated one from the Alexandria database"}, "ground_state": {"method": "r²SCAN", "program": "our DFT code", "energy_above_hull_meV_per_atom": 59, "magnetic_order": "none"}, "run_times": {"this_property": ["Our DFT code, r²SCAN single point with Bader charges (10 atoms, 432 k-points): 32 s on 4 vCPUs (AMD EPYC)."]}}